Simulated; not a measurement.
{"material": "amorphous Mg₀.₈Ta₀.₂O₁.₃ on SiGe₃", "family": "amorphous insulators on silicon, germanium and other cubic channels", "design": {"channel": "SiGe3", "host": "Mg", "guest": "Ta", "share": 0.2, "nitrogen": 0}, "what": "one periodic stack of amorphous Mg₀.₈Ta₀.₂O₁.₃ and SiGe₃(001), with two interfaces", "formula": "Mg48Ta12Ge64O94Si24", "method": "A stack is periodic, with two abrupt interfaces on SiGe₃(001), and has no native oxide, interlayer, hydrogen or fixed charge. The insulator has just enough extra anions to take the electrons of the faces' cut bonds. The channel is an unstrained, ordered cell of eight atoms, and not a random alloy. The insulator was melted and quenched between the faces by the learned potential PET-MAD, with every mass set to 25 u, under restraints that keep the channel whole, its back bonds free of anions, the anions apart and the film unpolarised. Then r²SCAN relaxed it for up to about eight steps at one k-point, with the channel's inner planes held, and lined up the two sides by the potentials at their atoms. The insulator's edges are medians over 6 cells of the glass alone, which PET-MAD quenched and r²SCAN relaxed. They are from PBE0 with 1/ε∞ of exact exchange, in one snapshot of PET-MAD's zero-point and 300 K vibrations. The channel's edges are HSE06's at r²SCAN's lattice, with the valence edge raised as spin–orbit coupling raises r²SCAN's. The code is our DFT code, but for the channel's lattice and spin–orbit shift and the glass's ε∞, which are VASP's.", "check_against_measurements": {"summary": "This method failed its check, against internal photoemission from one group on 12 channels and photoemission from seven groups on silicon. Between channels, a change in the insulator's conduction edge over the channel's valence edge was 0.68 eV off (root mean square), where 0.5 was allowed and predicting no change gives 0.70. A change of insulator was 0.69 eV off for electrons, against 0.64, and 0.87 for holes, against 0.92. Without silica, both were about twice as far off as predicting no change. Against internal photoemission, the conduction edges of insulators other than silica lay 0.5 eV too low on silicon, on average, and 0.5 eV too high on germanium. Barriers for holes were 0.7 eV too high on average, and Al₂O₃'s and HfO₂'s on silicon 0.9 to 2.3 eV too high. Nine of the alloy channels weren't compared, SiGe among them. The channel's gap, which the barrier for electrons subtracts, is unchecked, as are the density, the permittivity and the bonds.", "properties": {}}, "caveats": ["The potential feels no long-range field, and it sets where the ions near the interface end up, and so the interface's dipole. Melting eight pairs again in r²SCAN moved their mean barriers by up to 0.7 eV, and the standard errors leave that out.", "A stack has a gap if r²SCAN gives it over 0.3 eV at its one k-point. The others are averaged in, and the mean is unsound if they are the majority.", "By our own rule, a cell is partly crystallised if its cations' strongest Bragg peak is over half a perfect crystal's. Glassy ones have 0.15 to 0.4 of it, and some lie between.", "The hybrid's gaps of these glasses can miss those of real films by about 2 eV either way. Silica's is 9.9 eV against a measured 8.9 (Afanas'ev and Stesmans, 2000)."], "this_stack": {"electron_barrier_ev": 2.267, "hole_barrier_ev": 3.053, "r2scan_gap_at_one_k_point_ev": 1.199}, "mean_of_all_stacks": {"electron_barrier_ev": 2.367, "hole_barrier_ev": 2.953, "percent_with_a_gap": 100.0}, "partly_crystallised": false, "strongest_bragg_peak_of_the_cations": 0.249, "mean_atom_of_the_channel_faces": {"bonds_to_insulator_anions": 2.0, "bonds_to_insulator_cations": 0.25, "bonds_along_the_face": 0.0, "share_with_under_four_bonds": 0.0}, "largest_force_left_ev_angstrom": 0.115, "quench_ps": 14.1, "structure_from_learned_potential": {"lattice_angstrom": [[11.229, 0.0, 0.0], [0.0, 11.229, 0.0], [0.0, 0.0, 31.425]], "sites_fractional": [["Ge", 0.9688, 0.9843, 0.4402], ["Ge", 0.2745, 0.2525, 0.4416], ["Ge", 0.9945, 0.4696, 0.4562], ["Ge", 0.2507, 0.763, 0.4421], ["Ge", 0.4815, 0.9654, 0.4461], ["Ge", 0.7706, 0.2644, 0.4452], ["Ge", 0.4766, 0.4772, 0.4433], ["Ge", 0.7551, 0.7654, 0.4455], ["Ge", 0.3818, 0.1127, 0.3988], ["Ge", 0.365, 0.619, 0.4002], ["Ge", 0.8651, 0.1257, 0.3963], ["Ge", 0.8767, 0.6137, 0.4084], ["Si", 0.1266, 0.3719, 0.404], ["Si", 0.1195, 0.8793, 0.3993], ["Si", 0.6288, 0.3776, 0.4023], ["Si", 0.6256, 0.8724, 0.3989], ["Si", 0.2468, 0.9982, 0.3567], ["Si", 0.2426, 0.4944, 0.3576], ["Si", 0.743, 0.9975, 0.3556], ["Si", 0.7512, 0.5003, 0.3594], ["Ge", 0.0032, 0.2514, 0.3577], ["Ge", 0.9968, 0.7441, 0.3595], ["Ge", 0.5061, 0.2495, 0.3579], ["Ge", 0.4976, 0.7464, 0.3576], ["Ge", 0.1264, 0.1236, 0.3127], ["Ge", 0.3736, 0.3764, 0.3127], ["Ge", 0.1264, 0.6236, 0.3127], ["Ge", 0.3736, 0.8764, 0.3127], ["Ge", 0.6264, 0.1236, 0.3127], ["Ge", 0.8736, 0.3764, 0.3127], ["Ge", 0.6264, 0.6236, 0.3127], ["Ge", 0.8736, 0.8764, 0.3127], ["Ge", 0.0014, 0.9986, 0.267], ["Ge", 0.2486, 0.2514, 0.267], ["Ge", 0.0014, 0.4986, 0.267], ["Ge", 0.2486, 0.7514, 0.267], ["Ge", 0.5014, 0.9986, 0.267], ["Ge", 0.7486, 0.2514, 0.267], ["Ge", 0.5014, 0.4986, 0.267], ["Ge", 0.7486, 0.7514, 0.267], ["Ge", 0.3736, 0.1236, 0.2223], ["Ge", 0.3736, 0.6236, 0.2223], ["Ge", 0.8736, 0.1236, 0.2223], ["Ge", 0.8736, 0.6236, 0.2223], ["Si", 0.1264, 0.3764, 0.2223], ["Si", 0.1264, 0.8764, 0.2223], ["Si", 0.6264, 0.3764, 0.2223], ["Si", 0.6264, 0.8764, 0.2223], ["Si", 0.2486, 0.9986, 0.1787], ["Si", 0.2486, 0.4986, 0.1787], ["Si", 0.7486, 0.9986, 0.1787], ["Si", 0.7486, 0.4986, 0.1787], ["Ge", 0.0014, 0.2514, 0.1787], ["Ge", 0.0014, 0.7514, 0.1787], ["Ge", 0.5014, 0.2514, 0.1787], ["Ge", 0.5014, 0.7514, 0.1787], ["Ge", 0.1264, 0.1236, 0.134], ["Ge", 0.3736, 0.3764, 0.134], ["Ge", 0.1264, 0.6236, 0.134], ["Ge", 0.3736, 0.8764, 0.134], ["Ge", 0.6264, 0.1236, 0.134], ["Ge", 0.8736, 0.3764, 0.134], ["Ge", 0.6264, 0.6236, 0.134], ["Ge", 0.8736, 0.8764, 0.134], ["Ge", 0.0023, 0.0041, 0.0865], ["Ge", 0.2458, 0.2515, 0.0868], ["Ge", 0.0023, 0.5048, 0.0888], ["Ge", 0.248, 0.7517, 0.0871], ["Ge", 0.5016, 0.0057, 0.0878], ["Ge", 0.7434, 0.2549, 0.0862], ["Ge", 0.5018, 0.5018, 0.0869], ["Ge", 0.7531, 0.7526, 0.0873], ["Ge", 0.3744, 0.1271, 0.041], ["Ge", 0.3714, 0.6229, 0.0421], ["Ge", 0.872, 0.1309, 0.042], ["Ge", 0.8917, 0.6379, 0.0418], ["Si", 0.1295, 0.3911, 0.0444], ["Si", 0.1364, 0.8855, 0.042], ["Si", 0.6315, 0.3909, 0.0393], ["Si", 0.6433, 0.8952, 0.0457], ["Si", 0.2863, 0.9704, 0.9974], ["Si", 0.2575, 0.4924, 0.9954], ["Si", 0.7791, 0.9906, 0.9951], ["Si", 0.7865, 0.5, 0.9996], ["Ge", 0.9821, 0.2854, 0.0033], ["Ge", 0.0015, 0.7869, 0.9927], ["Ge", 0.4726, 0.286, 0.9985], ["Ge", 0.5063, 0.7708, 0.0093], ["O", 0.3974, 0.1176, 0.7912], ["O", 0.8222, 0.563, 0.6299], ["Mg", 0.6463, 0.9799, 0.7036], ["O", 0.3758, 0.9229, 0.6258], ["Mg", 0.1252, 0.9266, 0.9123], ["O", 0.7088, 0.3043, 0.8993], ["Ta", 0.8792, 0.3458, 0.7544], ["Mg", 0.4368, 0.3882, 0.5326], ["O", 0.7307, 0.0466, 0.9509], ["O", 0.518, 0.8963, 0.7355], ["O", 0.5815, 0.7499, 0.9587], ["Mg", 0.2725, 0.4089, 0.872], ["O", 0.3401, 0.049, 0.7037], ["O", 0.9403, 0.7726, 0.5439], ["O", 0.8348, 0.3589, 0.8188], ["O", 0.0497, 0.5115, 0.5059], ["O", 0.4916, 0.2202, 0.5432], ["Mg", 0.2098, 0.5968, 0.7982], ["Ta", 0.6273, 0.2949, 0.7182], ["O", 0.7127, 0.688, 0.5695], ["Mg", 0.8885, 0.0939, 0.7164], ["O", 0.2862, 0.0064, 0.8609], ["Mg", 0.1137, 0.406, 0.5557], ["O", 0.6566, 0.2189, 0.7789], ["O", 0.9763, 0.3507, 0.8896], ["Mg", 0.2804, 0.3587, 0.7586], ["O", 0.8729, 0.3931, 0.9791], ["O", 0.5098, 0.5156, 0.4945], ["O", 0.3333, 0.4302, 0.6673], ["Mg", 0.8244, 0.4352, 0.912], ["Ta", 0.2845, 0.8457, 0.8394], ["O", 0.9698, 0.4129, 0.7063], ["Mg", 0.6213, 0.8328, 0.537], ["O", 0.0468, 0.2481, 0.5488], ["Ta", 0.0205, 0.5871, 0.7338], ["O", 0.6729, 0.5481, 0.886], ["O", 0.6843, 0.6936, 0.7864], ["O", 0.9284, 0.8925, 0.8037], ["O", 0.0918, 0.7078, 0.7667], ["O", 0.8695, 0.6637, 0.7288], ["O", 0.1584, 0.5402, 0.8559], ["Mg", 0.9348, 0.0733, 0.816], ["Ta", 0.7719, 0.0383, 0.6083], ["Mg", 0.5579, 0.4035, 0.8894], ["Mg", 0.0203, 0.1837, 0.6092], ["O", 0.2469, 0.9956, 0.5488], ["O", 0.6653, 0.733, 0.4882], ["Mg", 0.7299, 0.5403, 0.8244], ["Mg", 0.9385, 0.7657, 0.8509], ["O", 0.0954, 0.3552, 0.6269], ["Mg", 0.479, 0.29, 0.8033], ["O", 0.4928, 0.0159, 0.9082], ["O", 0.449, 0.894, 0.8134], ["Ta", 0.2193, 0.9374, 0.6074], ["Mg", 0.8311, 0.99, 0.9023], ["O", 0.6357, 0.9854, 0.6407], ["O", 0.7468, 0.1843, 0.4923], ["O", 0.104, 0.8552, 0.6412], ["Mg", 0.6926, 0.5994, 0.7335], ["Mg", 0.1522, 0.6868, 0.6317], ["O", 0.7615, 0.5769, 0.9566], ["Mg", 0.3784, 0.1054, 0.5249], ["Ta", 0.7076, 0.2526, 0.8367], ["O", 0.3147, 0.6828, 0.6617], ["Ta", 0.4233, 0.5715, 0.6796], ["O", 0.7917, 0.2475, 0.7083], ["O", 0.4758, 0.7516, 0.5522], ["O", 0.462, 0.3344, 0.7409], ["Mg", 0.3262, 0.8093, 0.5274], ["Ta", 0.3857, 0.9839, 0.7563], ["O", 0.0488, 0.2216, 0.9591], ["O", 0.8944, 0.3463, 0.4692], ["O", 0.8054, 0.8133, 0.8945], ["O", 0.5458, 0.194, 0.8558], ["O", 0.4865, 0.2376, 0.9455], ["Mg", 0.0702, 0.8829, 0.7646], ["O", 0.7203, 0.9652, 0.5521], ["Ta", 0.8628, 0.7031, 0.5936], ["Mg", 0.3548, 0.1246, 0.9213], ["O", 0.0679, 0.7779, 0.9412], ["O", 0.2392, 0.015, 0.9514], ["Mg", 0.3842, 0.2516, 0.6914], ["Mg", 0.1693, 0.0985, 0.6945], ["Mg", 0.9749, 0.4856, 0.6396], ["Mg", 0.5534, 0.2842, 0.5994], ["Mg", 0.4696, 0.0574, 0.6492], ["O", 0.995, 0.0497, 0.4905], ["O", 0.352, 0.6926, 0.8132], ["O", 0.515, 0.0067, 0.4991], ["Mg", 0.2838, 0.331, 0.615], ["O", 0.4118, 0.487, 0.8905], ["O", 0.8027, 0.9381, 0.7206], ["O", 0.2513, 0.1667, 0.4871], ["O", 0.2293, 0.2373, 0.8955], ["O", 0.5278, 0.6254, 0.6383], ["O", 0.7897, 0.1037, 0.8525], ["O", 0.5082, 0.6176, 0.729], ["Mg", 0.6563, 0.5124, 0.623], ["O", 0.7284, 0.4352, 0.7468], ["O", 0.8925, 0.082, 0.6505], ["O", 0.075, 0.1624, 0.8376], ["O", 0.9821, 0.476, 0.7802], ["O", 0.1607, 0.087, 0.6287], ["O", 0.3675, 0.8603, 0.463], ["O", 0.026, 0.6067, 0.5921], ["O", 0.3801, 0.3579, 0.4613], ["Mg", 0.1687, 0.6547, 0.9075], ["Mg", 0.4166, 0.7494, 0.6106], ["O", 0.5697, 0.4476, 0.5749], ["Mg", 0.128, 0.111, 0.5239], ["O", 0.1995, 0.7287, 0.4929], ["O", 0.3555, 0.3896, 0.9873], ["O", 0.3075, 0.3278, 0.8173], ["Mg", 0.431, 0.6391, 0.8683], ["O", 0.2169, 0.2573, 0.7127], ["O", 0.9977, 0.0436, 0.9031], ["O", 0.2836, 0.4039, 0.5605], ["Mg", 0.1538, 0.4059, 0.688], ["Mg", 0.8104, 0.8127, 0.7645], ["Ta", 0.6913, 0.6977, 0.9119], ["O", 0.701, 0.1809, 0.5915], ["O", 0.394, 0.8732, 0.9849], ["O", 0.0451, 0.9955, 0.7173], ["Mg", 0.9555, 0.9146, 0.6697], ["O", 0.1958, 0.5034, 0.7446], ["O", 0.4128, 0.2154, 0.6311], ["O", 0.8493, 0.8441, 0.6248], ["O", 0.9334, 0.1907, 0.7671], ["O", 0.8826, 0.5992, 0.8565], ["O", 0.1959, 0.5499, 0.9555], ["O", 0.6032, 0.3947, 0.6695], ["O", 0.1219, 0.8146, 0.8554], ["O", 0.8794, 0.8915, 0.9812], ["Mg", 0.8887, 0.932, 0.5278], ["Mg", 0.464, 0.8538, 0.9228], ["O", 0.5647, 0.1462, 0.6984], ["O", 0.3244, 0.771, 0.894], ["O", 0.2425, 0.9096, 0.7773], ["Mg", 0.9027, 0.1946, 0.522], ["Mg", 0.5807, 0.6014, 0.5399], ["Mg", 0.6298, 0.1198, 0.5307], ["Mg", 0.0831, 0.6722, 0.5351], ["Mg", 0.6128, 0.1471, 0.9181], ["Mg", 0.2473, 0.1674, 0.831], ["O", 0.8613, 0.8802, 0.4635], ["O", 0.0776, 0.5899, 0.6765], ["O", 0.6039, 0.402, 0.8276], ["O", 0.5631, 0.752, 0.8796], ["Mg", 0.9955, 0.474, 0.8431], ["O", 0.918, 0.065, 0.5696], ["Ta", 0.0597, 0.2074, 0.8975], ["Mg", 0.5143, 0.7464, 0.7787], ["Mg", 0.4795, 0.0366, 0.8468], ["O", 0.2354, 0.7704, 0.5809]]}, "structure_after_r2scan": {"lattice_angstrom": [[11.229, 0.0, 0.0], [0.0, 11.229, 0.0], [0.0, 0.0, 31.425]], "sites_fractional": [["Ge", 0.9663, 0.9821, 0.4416], ["Ge", 0.2718, 0.252, 0.4418], ["Ge", 0.9898, 0.4671, 0.4559], ["Ge", 0.2484, 0.7612, 0.4422], ["Ge", 0.4792, 0.9602, 0.4463], ["Ge", 0.7669, 0.2624, 0.4458], ["Ge", 0.4745, 0.4778, 0.446], ["Ge", 0.7524, 0.7661, 0.4443], ["Ge", 0.3802, 0.1117, 0.3998], ["Ge", 0.3651, 0.6182, 0.4014], ["Ge", 0.864, 0.1243, 0.3974], ["Ge", 0.8745, 0.6131, 0.4091], ["Si", 0.1249, 0.3713, 0.4047], ["Si", 0.1182, 0.879, 0.4003], ["Si", 0.6259, 0.3787, 0.4039], ["Si", 0.6246, 0.8724, 0.3984], ["Si", 0.2461, 0.9978, 0.3566], ["Si", 0.2429, 0.4941, 0.3578], ["Si", 0.7425, 0.9977, 0.3552], ["Si", 0.7499, 0.4995, 0.3594], ["Ge", 0.0021, 0.2506, 0.3577], ["Ge", 0.9959, 0.7437, 0.3594], ["Ge", 0.5054, 0.2487, 0.3583], ["Ge", 0.4965, 0.7456, 0.3573], ["Ge", 0.1264, 0.1236, 0.3127], ["Ge", 0.3736, 0.3764, 0.3127], ["Ge", 0.1264, 0.6236, 0.3127], ["Ge", 0.3736, 0.8764, 0.3127], ["Ge", 0.6264, 0.1236, 0.3127], ["Ge", 0.8736, 0.3764, 0.3127], ["Ge", 0.6264, 0.6236, 0.3127], ["Ge", 0.8736, 0.8764, 0.3127], ["Ge", 0.0014, 0.9986, 0.267], ["Ge", 0.2486, 0.2514, 0.267], ["Ge", 0.0014, 0.4986, 0.267], ["Ge", 0.2486, 0.7514, 0.267], ["Ge", 0.5014, 0.9986, 0.267], ["Ge", 0.7486, 0.2514, 0.267], ["Ge", 0.5014, 0.4986, 0.267], ["Ge", 0.7486, 0.7514, 0.267], ["Ge", 0.3736, 0.1236, 0.2223], ["Ge", 0.3736, 0.6236, 0.2223], ["Ge", 0.8736, 0.1236, 0.2223], ["Ge", 0.8736, 0.6236, 0.2223], ["Si", 0.1264, 0.3764, 0.2223], ["Si", 0.1264, 0.8764, 0.2223], ["Si", 0.6264, 0.3764, 0.2223], ["Si", 0.6264, 0.8764, 0.2223], ["Si", 0.2486, 0.9986, 0.1787], ["Si", 0.2486, 0.4986, 0.1787], ["Si", 0.7486, 0.9986, 0.1787], ["Si", 0.7486, 0.4986, 0.1787], ["Ge", 0.0014, 0.2514, 0.1787], ["Ge", 0.0014, 0.7514, 0.1787], ["Ge", 0.5014, 0.2514, 0.1787], ["Ge", 0.5014, 0.7514, 0.1787], ["Ge", 0.1264, 0.1236, 0.134], ["Ge", 0.3736, 0.3764, 0.134], ["Ge", 0.1264, 0.6236, 0.134], ["Ge", 0.3736, 0.8764, 0.134], ["Ge", 0.6264, 0.1236, 0.134], ["Ge", 0.8736, 0.3764, 0.134], ["Ge", 0.6264, 0.6236, 0.134], ["Ge", 0.8736, 0.8764, 0.134], ["Ge", 0.0031, 0.0018, 0.0875], ["Ge", 0.2465, 0.2489, 0.0875], ["Ge", 0.9997, 0.5048, 0.089], ["Ge", 0.2504, 0.7487, 0.0883], ["Ge", 0.5024, 0.0031, 0.0882], ["Ge", 0.7435, 0.2531, 0.087], ["Ge", 0.5013, 0.4997, 0.0875], ["Ge", 0.7534, 0.7507, 0.0877], ["Ge", 0.3717, 0.1202, 0.0412], ["Ge", 0.371, 0.6193, 0.0424], ["Ge", 0.8702, 0.1254, 0.0434], ["Ge", 0.8837, 0.6317, 0.0402], ["Si", 0.1267, 0.3863, 0.0461], ["Si", 0.1346, 0.8786, 0.0438], ["Si", 0.6264, 0.384, 0.0397], ["Si", 0.6399, 0.8884, 0.0458], ["Si", 0.2849, 0.9596, 0.9991], ["Si", 0.2539, 0.4872, 0.9982], ["Si", 0.7758, 0.9843, 0.9973], ["Si", 0.7769, 0.4903, 0.9989], ["Ge", 0.9822, 0.2775, 0.0057], ["Ge", 0.9987, 0.7808, 0.9951], ["Ge", 0.4671, 0.2795, 0.999], ["Ge", 0.5097, 0.7597, 0.0089], ["O", 0.382, 0.1035, 0.7929], ["O", 0.8126, 0.5507, 0.6285], ["Mg", 0.6264, 0.9726, 0.7056], ["O", 0.3607, 0.9118, 0.6278], ["Mg", 0.1194, 0.9171, 0.9144], ["O", 0.689, 0.2964, 0.9012], ["Ta", 0.8564, 0.3443, 0.7571], ["Mg", 0.4197, 0.38, 0.532], ["O", 0.7258, 0.0419, 0.9535], ["O", 0.4968, 0.8844, 0.7353], ["O", 0.582, 0.7328, 0.9586], ["Mg", 0.2483, 0.3998, 0.8719], ["O", 0.3218, 0.0408, 0.7052], ["O", 0.9312, 0.7691, 0.5452], ["O", 0.8096, 0.3589, 0.8224], ["O", 0.0421, 0.5104, 0.5059], ["O", 0.4803, 0.214, 0.5418], ["Mg", 0.1901, 0.5874, 0.801], ["Ta", 0.6055, 0.2883, 0.722], ["O", 0.7039, 0.6799, 0.5674], ["Mg", 0.867, 0.0889, 0.7181], ["O", 0.2777, 0.9925, 0.8639], ["Mg", 0.1019, 0.4041, 0.5544], ["O", 0.6418, 0.2125, 0.7796], ["O", 0.9614, 0.3379, 0.8904], ["Mg", 0.2599, 0.3475, 0.761], ["O", 0.8667, 0.3806, 0.9823], ["O", 0.503, 0.5121, 0.4983], ["O", 0.3172, 0.4166, 0.6702], ["Mg", 0.8162, 0.4048, 0.9176], ["Ta", 0.277, 0.8287, 0.8421], ["O", 0.9524, 0.4081, 0.7107], ["Mg", 0.6103, 0.8248, 0.5355], ["O", 0.0402, 0.2432, 0.5495], ["Ta", 0.0028, 0.5816, 0.735], ["O", 0.6169, 0.5508, 0.8812], ["O", 0.6645, 0.6827, 0.7864], ["O", 0.9154, 0.8818, 0.8064], ["O", 0.076, 0.6993, 0.7691], ["O", 0.854, 0.6636, 0.7284], ["O", 0.1293, 0.5322, 0.8582], ["Mg", 0.9158, 0.0631, 0.8156], ["Ta", 0.7527, 0.029, 0.6099], ["Mg", 0.5302, 0.3927, 0.8929], ["Mg", 0.0075, 0.1778, 0.609], ["O", 0.242, 0.9916, 0.5497], ["O", 0.6544, 0.7385, 0.4849], ["Mg", 0.6946, 0.5217, 0.8227], ["Mg", 0.9302, 0.7611, 0.8542], ["O", 0.0797, 0.3441, 0.6298], ["Mg", 0.4569, 0.2717, 0.8057], ["O", 0.4831, 0.0072, 0.9117], ["O", 0.4345, 0.8801, 0.8139], ["Ta", 0.2057, 0.9248, 0.608], ["Mg", 0.8228, 0.9837, 0.9041], ["O", 0.6171, 0.9718, 0.6424], ["O", 0.7403, 0.1832, 0.4933], ["O", 0.1001, 0.8415, 0.6456], ["Mg", 0.679, 0.5962, 0.7323], ["Mg", 0.1479, 0.6734, 0.6327], ["O", 0.748, 0.5489, 0.9524], ["Mg", 0.3714, 0.0955, 0.5236], ["Ta", 0.6882, 0.2428, 0.8389], ["O", 0.317, 0.6573, 0.6555], ["Ta", 0.4276, 0.5484, 0.6785], ["O", 0.7708, 0.2499, 0.7093], ["O", 0.4648, 0.7476, 0.5562], ["O", 0.441, 0.3213, 0.7442], ["Mg", 0.3165, 0.8048, 0.5292], ["Ta", 0.3662, 0.9715, 0.7573], ["O", 0.0437, 0.2165, 0.9603], ["O", 0.8918, 0.3423, 0.4696], ["O", 0.8065, 0.8111, 0.897], ["O", 0.5327, 0.1744, 0.8567], ["O", 0.4756, 0.2344, 0.9452], ["Mg", 0.0542, 0.874, 0.7658], ["O", 0.708, 0.9565, 0.5535], ["Ta", 0.8522, 0.6935, 0.593], ["Mg", 0.3434, 0.1136, 0.9221], ["O", 0.0642, 0.7687, 0.944], ["O", 0.233, 0.004, 0.9539], ["Mg", 0.3637, 0.2415, 0.693], ["Mg", 0.1507, 0.0888, 0.695], ["Mg", 0.9658, 0.4789, 0.6394], ["Mg", 0.5298, 0.2705, 0.5986], ["Mg", 0.4514, 0.0489, 0.6506], ["O", 0.99, 0.0455, 0.4928], ["O", 0.3388, 0.6771, 0.816], ["O", 0.5116, 0.0001, 0.4997], ["Mg", 0.2649, 0.3245, 0.6167], ["O", 0.3834, 0.4801, 0.8923], ["O", 0.777, 0.9403, 0.7282], ["O", 0.2463, 0.1653, 0.4872], ["O", 0.2153, 0.2239, 0.8964], ["O", 0.5404, 0.6255, 0.6425], ["O", 0.778, 0.0982, 0.8554], ["O", 0.4845, 0.6071, 0.7303], ["Mg", 0.6492, 0.4972, 0.6261], ["O", 0.7047, 0.4331, 0.7511], ["O", 0.8709, 0.0692, 0.6527], ["O", 0.0593, 0.1441, 0.8393], ["O", 0.9464, 0.4839, 0.7837], ["O", 0.14, 0.0731, 0.6291], ["O", 0.3642, 0.8576, 0.4644], ["O", 0.0168, 0.5972, 0.5923], ["O", 0.3757, 0.358, 0.4629], ["Mg", 0.168, 0.6437, 0.9095], ["Mg", 0.4311, 0.7489, 0.6175], ["O", 0.5504, 0.4374, 0.5801], ["Mg", 0.1255, 0.1086, 0.5246], ["O", 0.1948, 0.724, 0.4924], ["O", 0.353, 0.3861, 0.9896], ["O", 0.2873, 0.3124, 0.8194], ["Mg", 0.4437, 0.6259, 0.8708], ["O", 0.1971, 0.2465, 0.715], ["O", 0.9893, 0.0336, 0.908], ["O", 0.2704, 0.3977, 0.5622], ["Mg", 0.1373, 0.3975, 0.6907], ["Mg", 0.7914, 0.8071, 0.7674], ["Ta", 0.6939, 0.6838, 0.9067], ["O", 0.6782, 0.1707, 0.5947], ["O", 0.3926, 0.8632, 0.9868], ["O", 0.0249, 0.9889, 0.7192], ["Mg", 0.9493, 0.9077, 0.6689], ["O", 0.1676, 0.4885, 0.7496], ["O", 0.393, 0.2052, 0.6319], ["O", 0.8392, 0.8318, 0.626], ["O", 0.908, 0.1885, 0.77], ["O", 0.8389, 0.5974, 0.8666], ["O", 0.187, 0.5439, 0.9593], ["O", 0.5712, 0.4075, 0.6765], ["O", 0.1144, 0.7996, 0.8595], ["O", 0.8775, 0.8866, 0.985], ["Mg", 0.8778, 0.9289, 0.5292], ["Mg", 0.4662, 0.8433, 0.9247], ["O", 0.5473, 0.1427, 0.6989], ["O", 0.3261, 0.7586, 0.8959], ["O", 0.2257, 0.8982, 0.78], ["Mg", 0.8975, 0.1897, 0.5219], ["Mg", 0.5596, 0.5918, 0.5477], ["Mg", 0.622, 0.1152, 0.531], ["Mg", 0.0777, 0.6735, 0.5365], ["Mg", 0.6018, 0.1357, 0.9203], ["Mg", 0.2318, 0.1496, 0.8321], ["O", 0.8578, 0.8792, 0.4643], ["O", 0.067, 0.5788, 0.6781], ["O", 0.5761, 0.383, 0.8305], ["O", 0.5698, 0.7655, 0.88], ["Mg", 0.9627, 0.4724, 0.8465], ["O", 0.8988, 0.0653, 0.5712], ["Ta", 0.0474, 0.1948, 0.8984], ["Mg", 0.4955, 0.7349, 0.7779], ["Mg", 0.4674, 0.0173, 0.8495], ["O", 0.2048, 0.7689, 0.5777]]}, "definitions": "The barrier for holes is the channel's valence edge less the insulator's, and that for electrons is the insulator's conduction edge less the channel's. By our own rule, the glass's valence edge passes over one filled level for every 20 anions, which in oxides usually puts it 0.2 to 0.7 eV under the highest, and with nitrogen can put it further. Its conduction edge passes over up to as many empty levels that are spread over fewer than ten atoms.", "run_times": ["r²SCAN and HSE06 on the channel's crystal in our DFT code (8 atoms): 227 s on 16 vCPUs (AMD EPYC).", "melt, quench and vibrations of the glass with PET-MAD, 6 runs (115 atoms): 1,229 to 3,295 s each on 4 vCPUs (AMD EPYC, Intel Xeon).", "r²SCAN relaxation of the glass in our DFT code, 6 runs (115 atoms): 214 to 335 s each on 16 vCPUs (AMD EPYC, Intel Xeon).", "levels of the glass in our DFT code, once with HSE06 and twice with dielectric-dependent PBE0, 6 runs (115 atoms): 270 to 458 s each on 16 vCPUs (AMD EPYC, Intel Xeon).", "melt and quench of the insulator on the channel with PET-MAD, 10 runs (242 atoms): 1,206 to 2,637 s each on 16 vCPUs (AMD EPYC).", "r²SCAN relaxation of the stack in our DFT code, 10 runs (242 atoms): 223 to 637 s each on 16 vCPUs (AMD EPYC, Intel Xeon)."]}